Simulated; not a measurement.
{"formula": "Rb2LiRhF6", "space_group": "R-3m", "property": "electric field gradients and quadrupole couplings", "method": {"name": "r²SCAN", "program": "dft", "known_error": "In our tests on 74 crystals, 83 quadrupole couplings of various elements lay typically 10% from the measured ones, and within 25% four times in five, though small ones can be far off."}, "notes": ["The gradients are for atoms at rest. Vzz is the tensor's principal value of largest size. A coupling is the size of eQVzz/h, for the isotope's tabulated quadrupole moment Q (Stone, IAEA, INDC(NDS)-0833, 2021). A site's number counts its element's sites in the structure's order.", "The remaining notes are on the crystal's structure and ground state.", "In our tests on compounds of Rh, Ir, Pd, Pt or Au with oxygen or a halogen, the gap in r²SCAN was typically 30 to 50% narrower than HSE06's, which may itself be too wide."], "structure": {"cell": {"a": 5.874, "c": 28.83}, "sites": [["Rb", "6c", 0, 0, 0.1273], ["Rb", "6c", 0, 0, 0.2856], ["Li", "6c", 0, 0, 0.4053], ["Rh", "3a", 0, 0, 0], ["Rh", "3b", 0, 0, 0.5], ["F", "18h", 0.1517, 0.8483, 0.457], ["F", "18h", 0.1618, 0.8382, 0.039]], "relaxed_in": "r²SCAN", "starting_structure": "a guess, made by putting other elements into another crystal's structure, and relaxing or resizing it with learned potentials"}, "values": {"sites": {"Rb1": {"Vzz_1e21_V_per_m2": 1.13, "asymmetry": 0.0, "isotope": "87Rb", "quadrupole_coupling_size_MHz": 3.65, "highest_NQR_line_MHz": 1.82}, "Rb2": {"Vzz_1e21_V_per_m2": 0.78, "asymmetry": 0.0, "isotope": "87Rb", "quadrupole_coupling_size_MHz": 2.51, "highest_NQR_line_MHz": 1.25}, "Li": {"Vzz_1e21_V_per_m2": 0.057, "asymmetry": 0.0, "Vzz_axis": "along c", "isotope": "7Li", "quadrupole_coupling_size_MHz": 0.055, "highest_NQR_line_MHz": 0.027}, "Rh1": {"Vzz_1e21_V_per_m2": -0.96, "asymmetry": 0.0}, "Rh2": {"Vzz_1e21_V_per_m2": 2.67, "asymmetry": 0.0}, "F1": {"Vzz_1e21_V_per_m2": 14.1, "asymmetry": 0.13}, "F2": {"Vzz_1e21_V_per_m2": 15.1, "asymmetry": 0.01}}}, "ground_state": {"method": "r²SCAN", "program": "dft", "energy_above_hull_meV_per_atom": 0, "magnetic_order": "none"}, "run_times": {"this_property": ["r²SCAN single point with electric field gradients (20 atoms, 196 k-points): 31 s on 4 vCPUs (Intel Xeon)."]}}